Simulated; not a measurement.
{"formula": "PuH3", "space_group": "P6_3/mmc", "property": "dielectric response", "method": {"name": "r²SCAN finite displacements for the vibrations and the Born charges, by forces and Berry phases, and HSE06 perturbation theory for the electronic permittivity, at 0 K, in its magnetic order", "program": "dft", "known_error": "In our tests of this method on magnetic insulators in which HSE06 gave a value, most of them with a U, the electronic permittivity was typically 5% from the measured one (12 crystals, whose mean errors reached 10%), and the static one typically 7% (15, many measured at room temperature, whose mean errors reached 21%)."}, "notes": ["Perturbation theory here doesn't take r²SCAN with spin, so the electronic permittivity is HSE06's, on the same structure.", "The remaining notes are on the crystal's structure and ground state.", "A partly filled 5f shell has several states in r²SCAN, and a calculation can end in one that is up to 0.1 eV per atom above the lowest, with another gap and another ranking of the magnetic orders.", "r²SCAN puts the filled 5f levels of plutonium too high and the empty ones too low, so the real gap may be much wider than r²SCAN's.", "With spin–orbit coupling a gap in r²SCAN is usually too narrow, so it needn't be nearer the real one than the gap without.", "r²SCAN can choose the wrong magnetic order, or give one to a crystal that really has none."], "caution": "Some of these results are doubtful; see the notes after them.", "structure": {"cell": {"a": 3.752, "c": 6.714}, "sites": [["Pu", "2c", "1/3", "2/3", 0.25], ["H", "2b", 0, 0, 0.25], ["H", "4f", "1/3", "2/3", 0.5922]], "relaxed_in": "r²SCAN", "starting_structure": "a calculated one from the Materials Project"}, "values": {"static_permittivity": null, "electronic_permittivity": null, "ionic_permittivity": null, "refractive_index": null, "principal_refractive_indices": null, "birefringence": null, "reflectance_below_the_gap": null, "electronic_polarisability_Å3_per_formula_unit": null, "static_permittivity_tensor": null, "electronic_permittivity_tensor": null, "born_charges_e": null, "infrared_active_frequencies_cm-1": null, "permittivity_that_each_adds": null, "other_optical_frequencies_cm-1": null, "highest_polar_longitudinal_frequency_cm-1": null}, "ground_state": {"method": "r²SCAN", "program": "dft", "energy_above_hull_meV_per_atom": 0, "magnetic_order": "antiferromagnetic"}, "notes_on_the_results": {"notes": ["The numbers that follow are only as calculated, and are too unsure to count as results. In r²SCAN the least direct gap is only 0.17 eV, under our limit of 0.3 eV, below which the response to a field may not be converged.", "Electronic permittivity ε∞, with the ions held: 7.62 in the plane of a and b and 6.87 along c, with a mean of 7.37. Well below the gap and above the vibrations, the mean gives a refractive index of 2.715, and the birefringence is 0.139, with the lower index for a field along c.", "Born charges in e, as means over directions: Pu +2.73, H1 −0.87 (principal values −1.17, −1.17 and −0.27), H2 −0.93.", "Static permittivity, with the ions free and the cell held: 12.1 in the plane of a and b and 10.4 along c, with a mean of 11.6. Of the 4.19 that the ions add to the mean permittivity, 2.58 comes from the vibration at 756 cm⁻¹ (kinetic energy 99% H), 1.10 from that at 947 cm⁻¹ (99% H) and 0.43 from that at 1354 cm⁻¹ (100% H). The polar vibrations' mean frequency, weighted by what each adds and taken over inverse squares, is 829 cm⁻¹. That leaves out those under 756 cm⁻¹, which together add only 0.09.", "Optical vibrations at Γ, without the longitudinal shift, in cm⁻¹: 67 (×2), 119, 285*, 372, 725 (×2), 756* (×2), 814 (×2), 830 (×2), 947*, 1009, 1209, 1219, 1351 (×2), 1354* (×2). Those marked * are infrared-active. The lowest optical vibration's kinetic energy is 99% Pu, and the highest one's 100% H. With the field that a long polar wave brings, the highest frequency in any direction is 1424 cm⁻¹.", "Spin–orbit coupling closes the gap in r²SCAN, so these values, which leave it out, may be far off.", "For comparison, the crystal was relaxed again and calculated wholly in PBEsol, with a U of 4 eV on Pu. Its volume there is the same. Its gap on the k-mesh is then 0.60 eV. That gives a mean electronic permittivity of 8.37 and a static one of 14.7, with the lowest vibration at 64 cm⁻¹. That relaxation, and any run in PBEsol with phonons or Berry phases, count in this record's times, but not in its values.", "The remaining notes are on the crystal's structure and ground state.", "The ground state's moments on plutonium are the spins alone, without the orbital moments that spin–orbit coupling brings. The real moments on plutonium, and their order, may be quite different, or they may vanish."]}, "run_times": {"this_property": ["r²SCAN finite-difference Γ-point phonons with their ground state (8 atoms, 600 k-points, spin-polarised): 2.0 min on 16 vCPUs (AMD EPYC).", "r²SCAN single point with Berry-phase polarisation, 3 runs (8 atoms, 600 k-points, spin-polarised): 37 to 46 s each on 4 vCPUs (AMD EPYC), summing to 2.1 min.", "r²SCAN single point with Berry-phase polarisation, 4 runs (8 atoms, 600 k-points, spin-polarised): 26 to 35 s each on 16 vCPUs (AMD EPYC), summing to 2.1 min.", "HSE06 single point (8 atoms, 144 k-points, spin-polarised): 46 s on 16 vCPUs (AMD EPYC).", "HSE06 DFPT permittivity and Born charges with their ground state (8 atoms, 144 k-points, 600-point k-mesh for the field's response in a reduced basis, 2,048-point k-mesh for the sum of the electric susceptibility, 32-point k-mesh for the exact exchange in that response, spin-polarised): 18 min on 16 vCPUs (AMD EPYC).", "PBEsol+U single point, 5 runs (8 atoms, spin-polarised): from 4 s (75 k-points, light settings) to 19 s (600 k-points) on 4 vCPUs (AMD EPYC), summing to 44 s.", "PBEsol+U search for the lowest filling of the orbitals, 2 runs (8 atoms, 48 k-points, spin-polarised, light settings): 4 s each on 4 vCPUs (AMD EPYC).", "PBEsol+U relaxation (8 atoms, 320 k-points, spin-polarised, 4 steps): 30 s on 4 vCPUs (AMD EPYC).", "PBEsol+U single point with band energies, 2 runs (8 atoms, 600 k-points, spin-polarised): 18 s (bands at 12 k-points) and 27 s (bands at 129 k-points) on 4 vCPUs (AMD EPYC).", "PBEsol+U DFPT Γ-point phonons, permittivity and Born charges with their ground state (8 atoms, 320 k-points, 600-point k-mesh for the field's response in a reduced basis, 2,048-point k-mesh for the sum of the electric susceptibility, spin-polarised): 96 s on 16 vCPUs (AMD EPYC).", "PBEsol+U DFPT Γ-point phonons with their ground state (8 atoms, 1,352 k-points, spin-polarised): 2.4 min on 16 vCPUs (AMD EPYC).", "Together these used 7.3 vCPU-hours."]}}